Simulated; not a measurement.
{"formula": "Y2Ru3Si", "space_group": "P6_3/mmc", "property": "relaxed structure and formation energy", "method": {"name": "r²SCAN", "program": "dft", "known_error": "On alloys and other crystals with few anions or none in our tests, it missed measured formation enthalpies by 0.05 eV per atom and volumes by 1.5% on average. Its competing phases and elements may have used any of our builds. Put on one zero, their energies agreed within 0.13 meV per atom in nine of ten, but about one magnetic run in fifty ended in another state."}, "notes": ["A learned potential took the relaxation's first steps, and DFT finished it. No distortion of lower symmetry was looked for, except any that an order of spins or orbitals brings, so the crystal may be unstable against one.", "The hull is built from a list of measured and predicted phases of these elements, in the same method. Most of those were relaxed by a learned potential and then loosely by DFT, which in a few left the potential's cell as it was.", "In our tests the cohesive energies of 22 transition metals missed by 0.4 eV per atom on average, and a compound carries its elements' errors in proportion.", "The states at the Fermi level are averaged over about 0.1 eV.", "The formation energy is relative to hcp Y (ferromagnetic in r²SCAN, unlike the real metal; the moments lower that metal by about 40 meV per Y atom), hcp Ru and diamond Si.", "Our list of phases has no other structure of this formula, so none was compared.", "The calculation leaves out spin–orbit coupling, which is strong on Ru, and can change or remove the moments, and with them the order and any gap.", "r²SCAN can give a metal moments that are too large, or that the real one lacks, and can choose the wrong order."], "caution": "Some of these results are doubtful; see the notes after them.", "values": {"formation_energy_eV_per_atom": -0.519, "energy_above_hull_meV_per_atom": 81, "cohesive_energy_eV_per_atom": 5.82, "band_gap_eV": 0.0, "states_at_fermi_level_per_eV_per_atom": 0.62, "unenhanced_sommerfeld_coefficient_mJ_per_K2_per_mol_of_atoms": 1.46, "density_g_per_cm3": 8.09, "volume_Å3_per_atom": 17.42, "magnetic_order": "ferromagnetic", "kind_of_order_is_decided_in_this_method": false, "net_moment_μB_per_formula_unit": 1.89, "dimensions_of_bonding": 3, "is_polar": false, "nearest_neighbours_Å": {"Ru–Si": 2.6, "Y–Ru": 3.01}, "neighbours": {"Y": "9 Ru (3 at 3.01 and 6 at 3.11 Å), 4 Y (1 at 3.03 and 3 at 3.31 Å) and 3 Si at 3.18 Å", "Ru": "2 Si at 2.60 Å, 4 Ru (2 at 2.67 and 2 at 2.75 Å) and 6 Y (2 at 3.01 and 4 at 3.11 Å)", "Si": "6 Ru at 2.60 Å and 6 Y at 3.18 Å [icosahedron]"}, "lowest_mixture_of_other_formulas": [{"formula": "YRu2", "space_group": "P6_3/mmc", "share_of_atoms": 0.5, "formation_energy_eV_per_atom": -0.314, "structure_is_from": "the Materials Project"}, {"formula": "YRuSi", "space_group": "P4/nmm", "share_of_atoms": 0.5, "formation_energy_eV_per_atom": -0.886, "structure_is_by_analogy": true}], "energy_above_that_mixture_meV_per_atom": 81}, "structure": {"cell": {"a": 5.423, "c": 8.208}, "sites": [["Y", "4f", "1/3", "2/3", 0.0652], ["Ru", "6h", 0.8307, 0.6614, 0.25], ["Si", "2a", 0, 0, 0]], "relaxed_in": "r²SCAN", "before_relaxation": {"source": "a calculated one from the Alexandria database", "space_group": "P6_3/mmc", "cell": {"a": 5.475, "c": 8.131}, "sites": [["Y", "4f", "1/3", "2/3", 0.0642], ["Ru", "6h", 0.8307, 0.6614, 0.25], ["Si", "2a", 0, 0, 0]]}}, "notes_on_the_results": {"notes": ["The magnetic order is undecided, since the lowest states are too close to rank with confidence."]}, "run_times": {"relaxation_and_ground_state": ["The learned potential PET-MAD, first guess at the structure, which DFT may not use (12 atoms): 11 s on 4 vCPUs (AMD EPYC).", "r²SCAN single point, 5 runs (12 atoms): from 10 s (75 k-points, spin-polarised) to 27 s (320 k-points, spin-polarised, light settings) on 4 vCPUs (Intel Xeon), summing to 89 s.", "r²SCAN single point, 14 runs (spin-polarised): from 15 s (12 atoms, 486 k-points) to 99 s (24 atoms, 160 k-points, light settings) on 16 vCPUs (Intel Xeon), summing to 9.1 min.", "r²SCAN relaxation, 3 runs (spin-polarised): from 15 s (12 atoms, 245 k-points, 5 steps) to 61 s (24 atoms, 90 k-points, 7 steps) on 16 vCPUs (Intel Xeon), summing to 2.1 min.", "r²SCAN single point (24 atoms, 160 k-points, spin-polarised, light settings): 93 s on 16 vCPUs (Intel Xeon).", "r²SCAN single point with band energies (12 atoms, 486 k-points, bands at 95 k-points, spin-polarised): 21 s on 16 vCPUs (Intel Xeon).", "Together these used 3.6 vCPU-hours."]}}